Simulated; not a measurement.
{"material": "A free film of polar orthorhombic (Pmn2₁) HfO2 with (101) faces, 8 layers of cations thick, at its crystal's own lattice, bare", "series": ["A free film of HfO2 with faces that come from the fluorite cube's {100}, 8 layers of cations thick, at its crystal's own lattice, bare. What changes is the phase and its face.", "A free film of polar orthorhombic (Pmn2₁) HfO2 with (101) faces, at its crystal's own lattice, bare. What changes is the thickness."], "method": "Plane-wave PAW DFT in VASP 6.6.1, with static nuclei and a 600 eV cutoff, on a neutral periodic film of Hf16O32 with 14 Å of vacuum and a dipole correction. It was cut from the crystal's r²SCAN+rVV10 structure (indexed on a cell of 3.406, 5.131 and 3.787 Å at 90.0°, 90.0° and 90.0°), with a face of 5.093 × 5.131 Å at 90.0°. Energies are on a 2×2 k-mesh that is shifted off Γ. Levels are on a 2×2 one with Γ, which can miss a band's edge, and so are HSE06's energies, as differences from r²SCAN+rVV10's. One-shot HSE06 is HSE06's energy and levels on r²SCAN+rVV10's orbitals, without self-consistency. There is no vibrational energy, substrate or electrode. The learned potential PET-MAD, with an electrostatic term of ours, relaxed 391 arrangements of a face on 1 cut between the layers of cations, with the inside held, and then 44 whole films. With its steps, r²SCAN+rVV10 relaxed 4 structures, and this is the lowest. The others ended +0.04, +0.08 and +0.53 eV from it. One that only DFT keeps may have little or no barrier against leaving its phase. No larger cell was searched, and no other phase unless the film fell into it. Every atom was free, with no symmetry. The other functionals' values are single points on that structure and on its crystal's. By our own marks, a film keeps its phase if at most a twentieth of its middle layers' bonds break, as few are new, and as vectors they lie within 0.35 Å of the crystal's on average. A bond that moves by over 1.2 Å counts as broken.", "known_errors": ["r²SCAN+rVV10's bare surface energies, as means over Wulff shapes, against 17 measured on oxides, nearly all by calorimetry on powders: 28% off on average (our mark is 25%), and 7 are too large in size; the changes between them are 79% off (mark 50%), and 37 of 49 go the right way. This missed our marks. The measurements disagree too: monoclinic ZrO2 has 3.45 J/m² by its heat of solution (Radha et al., 2009), and 1.93 by that of adsorbing water (Drazin and Castro, 2015).", "r²SCAN+rVV10's shifts of the outer atoms, against 18 from diffraction on TiO2, Al2O3, MgO and ZnO: 64% off on average (our mark is 40%), and 12 are too large in size; 16 of 18 have the right sign. This missed our marks.", "The crystals' ionisation energies in HSE06, one-shot or self-consistent, against 9 from photoemission on oxides and GaN: 7% off on average (our mark is 10%), and 3 are too large in size; the changes between them are 71% off (mark 50%), and 24 of 27 go the right way. This missed our marks.", "A search with twice the effort, from another seed, found a lower form, by over 0.02 J/m², in 0 of 40 bare films that keep their phase. The largest gain was 0.00 J/m², or 0% of their mean surface energy.", "The records give the forms so found, but a film with no such start may have missed as much.", "In PBEsol, Quantum ESPRESSO's energies for each area differ from VASP's by 1.1% on average, in 82 of our bare films.", "On average over the 348 of our bare HfO2 films that had both, one-shot HSE06 differs from self-consistent HSE06 by 0.3% in the energy for each area, +0.05 eV (+0.6%) in the ionisation energy and +0.13 eV (+2.5%) in the gap.", "Another code, our DFT code, with its own PAW files, puts the polar, antipolar and tetragonal crystals' r²SCAN+rVV10 energies over the monoclinic's within 2.1 meV per cation of VASP's, and within 3.5%."], "doubts": ["Some of these results are doubtful; see the notes after them."], "thickness_at_the_crystal's_density_nm": 2.03, "r²SCAN+rVV10_phase": "Of the 70 bonds that its middle has as cut, it has broken 6, and it has made 5 new. As vectors they lie 0.64 Å from the crystal's. The coordination there is 6.7. So it has left its phase, as it was cut. Of the compound's crystals that we calculated, each turned and strained to fit, the nearest to its middle is tetragonal (P4₂/nmc), with the atoms a root-mean-square 0.41 Å off, and the next is monoclinic (P2₁/c), at 0.41 Å. That is no close fit.", "energies": {"about": "The film's energy over that of its crystal, for the area of its two faces, so it's their mean.", "excess_energy_J_per_m2": {"r²SCAN+rVV10": 2.016, "r²SCAN": 1.692, "PBEsol": 1.643, "LDA": 2.001, "one-shot HSE06": 1.488, "HSE06": 1.485, "spread_as_percent_of_the_main_value": 26}, "the_compound's_usual_phase": "monoclinic (P2₁/c)", "the_film's_energy_over_that_phase's_crystal_meV_per_cation": {"r²SCAN+rVV10": 521.1, "r²SCAN": 470.0, "PBEsol": 450.2, "LDA": 509.0, "one-shot HSE06": 439.6, "HSE06": 438.3}, "its_own_crystal's_part_of_that_meV_per_cation": {"r²SCAN+rVV10": 109.9, "r²SCAN": 125.0, "PBEsol": 115.1, "LDA": 101.0, "one-shot HSE06": 136.2, "HSE06": 135.6}}, "r²SCAN+rVV10_stress": {"about": "The film's stress beyond its crystal's, as the mean of its two faces. It's positive where a face would shrink, and x is along the cell's first axis.", "excess_stress_N_per_m": {"xx": 2.47, "yy": 3.19, "xy": -0.96}}, "r²SCAN+rVV10_polarisation": {"the_crystal's_bound_charge_by_formal_charges": "0.66 e on each face of the cell (41 μC/cm²), positive on the top"}, "levels_eV": {"the_top's_vacuum_over_the_bottom's": {"r²SCAN+rVV10": 0.09, "r²SCAN": 0.09, "PBEsol": 0.06, "LDA": 0.05, "HSE06": 0.13}, "about_the_edges": "Against the vacuum beside each face. The film's own edges are its last filled and first empty levels, wherever in the film they lie.", "the_film's_own_edges": {"r²SCAN+rVV10": {"top": {"ionisation_energy": 7.54, "electron_affinity": 3.32}, "bottom": {"ionisation_energy": 7.44, "electron_affinity": 3.22}, "gap": 4.22}, "one-shot HSE06": {"top": {"ionisation_energy": 8.32, "electron_affinity": 2.83}, "bottom": {"ionisation_energy": 8.22, "electron_affinity": 2.74}, "gap": 5.48}, "HSE06": {"top": {"ionisation_energy": 8.26, "electron_affinity": 2.93}, "bottom": {"ionisation_energy": 8.13, "electron_affinity": 2.8}, "gap": 5.33}}}, "r²SCAN+rVV10_structure": {"about": "Coordinations are Hoppe's effective ones, with their weighted bond lengths. An anion's charge is Bader's, with its hydrogens'. A face's anions are those down to 1.2 Å under its outer layer of cations.", "space_group_within_0.05_A": "P1", "its_cut_leaves_two_like_faces": false, "the_crystal": {"coordination": 6.7, "bond_A": 2.128, "bader_charge_e": 2.66, "anions": ["4 O on 3 cations at 2.09 Å, -1.31 e", "4 O on 4 cations at 2.19 Å, -1.34 e"]}, "layers_of_cations_from_the_top": {"coordination": [4.8, 5.9, 6.4, 6.6, 6.8, 6.8, 6.1, 5.1], "bond_A": [2.033, 2.088, 2.118, 2.122, 2.129, 2.129, 2.118, 2.061], "bader_charge_e": [2.58, 2.64, 2.65, 2.65, 2.66, 2.66, 2.64, 2.59]}, "spacings_between_them_A": [2.718, 2.624, 2.635, 2.631, 2.596, 2.571, 2.533], "their_changes_from_the_crystal's_percent": [7.3, 3.6, 4.1, 3.9, 2.5, 1.5, 0.0], "each_face's_anions_and_any_foreign_ones_inside": {"top": ["2 O on 2 cations at 2.01 Å, -1.27 e", "2 O on 3 cations at 2.08 Å, -1.31 e"], "bottom": ["2 O on 2 cations at 2.03 Å, -1.27 e", "1 O on 3 cations at 2.05 Å, -1.31 e", "1 O on 4 cations at 2.19 Å, -1.34 e"]}, "cell_A": [[5.093, 0.0, 0.0], [0.0, 5.131, 0.0], [0.0, 0.0, 34.3]], "fractional_positions": {"O": "0.4455 0.6073 0.7961; 0.9544 0.0990 0.7928; 0.9727 0.5710 0.7441; 0.4845 0.0764 0.7435; 0.5156 0.5399 0.7188; 0.0262 0.0167 0.7123; 0.0752 0.4902 0.6673; 0.4976 0.9525 0.6585; 0.5599 0.4467 0.6453; 0.9686 0.9182 0.6345; 0.0219 0.4145 0.5928; 0.4121 0.9598 0.5797; 0.4923 0.4661 0.5699; 0.8821 0.0066 0.5559; 0.9406 0.5074 0.5166; 0.3259 0.9607 0.5019; 0.4107 0.4535 0.4942; 0.7976 0.9152 0.4794; 0.8426 0.4253 0.4387; 0.2414 0.9586 0.4246; 0.3208 0.4607 0.4198; 0.7298 0.9832 0.4038; 0.6652 0.3986 0.3613; 0.1432 0.5571 0.3505; 0.2310 0.0404 0.3473; 0.6566 0.8427 0.3265; 0.8756 0.1828 0.2909; 0.3296 0.5222 0.2793; 0.2958 0.0169 0.2638; 0.8459 0.6238 0.2558; 0.7657 0.0711 0.2142; 0.2891 0.5282 0.2039", "Hf": "0.6908 0.3650 0.7702; 0.1955 0.8526 0.7673; 0.3272 0.2412 0.6915; 0.8030 0.7337 0.6875; 0.2706 0.6702 0.6183; 0.7202 0.1673 0.6078; 0.1922 0.2518 0.5420; 0.6321 0.7504 0.5304; 0.1062 0.6708 0.4657; 0.5439 0.1665 0.4533; 0.0116 0.2637 0.3892; 0.4640 0.7419 0.3784; 0.5161 0.2408 0.3129; 0.0288 0.7970 0.3048; 0.0446 0.3001 0.2374; 0.5198 0.7670 0.2326"}}, "notes_on_the_results": {"doubts": ["This film has left the phase that it was cut from, so its values are those of what it became, and its energy for each area isn't that phase's surface energy. "]}, "run_times": ["a crystal's r²SCAN+rVV10 relaxation in VASP, with steps from PET-MAD, 6 runs (12 atoms): 264 to 519 s each on 8 vCPUs (AMD EPYC).", "a search of the faces with the learned potential PET-MAD, 2 runs (48 atoms): 269 to 277 s each on 16 vCPUs (AMD EPYC, Intel Xeon).", "a film's r²SCAN+rVV10 relaxation in VASP, with steps from PET-MAD, 5 runs (48 atoms): 892 to 2,215 s each on 16 vCPUs (AMD EPYC).", "a film's single points in VASP, in r²SCAN+rVV10, r²SCAN, PBEsol and the LDA, with Bader's charges by critic2 (48 atoms): 767 s on 16 vCPUs (Intel Xeon).", "a film's one-shot HSE06 single point in VASP, after one in r²SCAN+rVV10 (48 atoms): 894 s on 16 vCPUs (AMD EPYC).", "a film's HSE06 single point in VASP, after one in r²SCAN+rVV10 (48 atoms): 3,711 s on 32 vCPUs (AMD EPYC).", "a crystal's single points in VASP, in r²SCAN+rVV10, r²SCAN, PBEsol and the LDA, with Bader's charges by critic2, 2 runs (12 atoms): 176 to 302 s each on 8 vCPUs (AMD EPYC).", "a crystal's one-shot HSE06 single point in VASP, after one in r²SCAN+rVV10, 3 runs (12 atoms): 91 to 155 s each on 8 vCPUs (AMD EPYC).", "a crystal's HSE06 single point in VASP, after one in r²SCAN+rVV10 (12 atoms): 715 s on 16 vCPUs (AMD EPYC).", "a crystal's HSE06 single point in VASP, after one in r²SCAN+rVV10, 2 runs (12 atoms): 583 to 634 s each on 32 vCPUs (AMD EPYC).", "a crystal's r²SCAN+rVV10 relaxation in VASP, with steps from PET-MAD, 3 runs (12 to 24 atoms): 415 to 482 s each on 16 vCPUs (AMD EPYC).", "a crystal's single points in VASP, in r²SCAN+rVV10, r²SCAN, PBEsol and the LDA, with Bader's charges by critic2 (12 atoms): 176 s on 16 vCPUs (AMD EPYC)."]}